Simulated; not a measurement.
{"property": "core-level binding energies and their shifts (XPS)", "surface": "bare β-Ga₂O₃(010)", "species": "What this step leaves on the surface.", "step": "Dissociative adsorption, on bare β-Ga₂O₃(010): SiMe₃(NMe₂) dissociates at its bond to NMe₂", "equation": "SiMe₃(NMe₂) → SiMe₃* + NMe₂*", "notation": "A star marks what is bound to the surface. Me is methyl and NMe₂ is dimethylamido.", "molecules": ["SiMe₃(NMe₂), (dimethylamino)trimethylsilane (DMATMS)"], "structure_from": "r²SCAN+rVV10 in our DFT code relaxed it, after a search with a learned potential. In that functional the step's energy is -3.49 eV, where a negative one is downhill. That doesn't show that the step occurs, and the product may have lower forms.", "series": ["Core levels after a step on several surfaces: SiMe₃(NMe₂) dissociates at its bond to NMe₂, changing the surface"], "slab": "The slab was cut from the bulk crystal, with 6 planes, of which the lowest 2 are held. Its back is bare and relaxed. Here its cell has 48 Ga, 72 O, Si, 5 C, 15 H and N in all, on 1.37 nm², which makes 0.73 of the added species per nm². The clean face is metastable, as a rearranged form of a slab of 120 atoms lies about 1.2 eV lower in r²SCAN+rVV10.", "definition": "A binding energy is the energy that takes one electron out of that atom's core shell, with the other electrons relaxed and the nuclei held, as in the main line of an X-ray photoelectron spectrum (XPS). It counts from the clean face's vacuum level, with the substrate's own lines held where they are on the clean face, as spectra are aligned in practice. A measured spectrum counts from the sample's Fermi level, and so lies several eV lower, so it's the distances between the lines here, the substrate's included, that compare with one. A shift is this line less the other, so that a positive one is a higher binding energy. Its initial-state part is the change in the depth of the shell's Kohn–Sham level without a hole, and its final-state part is the rest, which is negative where the hole is better screened. Satellites, multiplets and vibrations are left out.", "method": "Plane-wave PAW DFT in VASP 6.6.1, in r²SCAN, HSE06 and PBEsol, all on that one structure, with a cutoff of 450 eV, real-space projectors, Gaussian smearing of 0.05 eV, the Γ point, and the Coulomb kernel cut off across the vacuum. The PAW files are Ga_d, O, Si_GW, C, H and N_GW. Each energy is the difference of two self-consistent total energies, with and without the hole (ΔSCF). The hole is spherical and has no spin, and the rest of the core is frozen. The runs have no spin. The electron leaves the slab. Our own classical correction turns the thin slab, with a hole in every cell, into a thick solid with one hole. It treats the hole as a charge in a layered dielectric (after Komsa and Pasquarello, Phys. Rev. Lett. 110, 095505, 2013), whose permittivity is the slab's own answer to a field in r²SCAN. With a hole the bands' fillings are held, with few or no empty bands, so VASP's warnings of too few bands and of their order are expected. The energy is minimised until a step gains under 3 meV, or for at most 16 steps (twice, if those still gain over 30), in PBEsol from the ground state's orbitals, and then in each other functional from the last one's. That aims at the state which grows out of the ground state, though where the hole pulls an empty level down, electrons can drift into it. Charges are Bader's, from critic2, and count the hole's own. They're only a rough guide to a shift, since a hole makes its atom's basin swell, and the border between two atoms of one element moves easily. So a species' gain of Bader electrons overstates what the hole draws from the slab, most of all where its atom is bonded to the surface. A bond here is a distance within about 0.4 Å of the sum of two covalent radii. For H that is 0.3 Å, so a line's fragment may be named without an H that bridges to the surface.", "scale": "The calculation gives only differences, so each functional is made to match one measured line of each element, which no shift depends on: Si 2p3/2 at 107.1 eV in SiH4 gas (our estimate from the 107.3 eV that Ozaki et al., 2016 give for Si 2p, which we take for the doublet's centre); N 1s at 405.52 eV in NH3 gas (as given by Jana and Herbert, 2023); C 1s at 290.84 eV in CH4 gas (as given by Wang and Chong, 2025); Ga 2p3/2 at 1116.4 eV from the Fermi level in gallium (as given by the X-Ray Data Booklet), with HSE06 made to match r²SCAN on GaMe3 gas instead; O 1s at 539.9 eV in H2O gas (as given by Ozaki et al., 2016). ", "known_errors": "Our lab check was on OH, water and small molecules on oxides, half of them on TiO₂. r²SCAN missed 14 measured shifts between two lines of one element in one sample by 0.30 eV on average, or 11% of their mean size (HSE06 by 0.31 eV and PBEsol by 0.29 eV), and by 1.1 at most, and had the right sign in 14 of the 14 of 0.2 eV or more. It missed 4 distances between lines of unlike elements by 0.34 eV on average, or 0.16% (HSE06 by 0.26 eV and PBEsol by 0.53 eV), and by 0.5 at most. That met our own marks. It had no case like this one, with such a species on this sort of substrate, so these values' errors may be larger. The scale of Ga is set in a metallic crystal, and carries over to other materials less well. On such scales r²SCAN's binding energies of gases were off from measurements by -0.1 to +0.1 eV for Sn, -1.2 to -0.3 eV for Ti, -1.1 to -0.3 eV for Cr, +0.3 to +0.4 eV for Fe and +0.2 to +0.9 eV for Co (at most 0.3%), and no other element was tested. A distance between such a line and another element's has that error too, and shifts between like compounds should be surer. On the molecules by which we chose the PAW files, r²SCAN's shifts differed on average from those of all-electron PySCF, whose whole core relaxes, by 0.18 eV for Si (7%; 6 molecules; 0.11 eV in the final-state part alone), 0.04 eV for N (1%; 8 molecules; 0.02 eV in the final-state part alone), 0.05 eV for C (1%; 10 molecules; 0.03 eV in the final-state part alone), 0.04 eV for Ga (2%; 4 molecules; 0.29 eV in the final-state part alone) and 0.03 eV for O (2%; 8 molecules; 0.05 eV in the final-state part alone). In tests on a few insulators and semiconductors, a line moved by 0.03 eV on average and 0.16 at most with the holes twice as far apart, at the same coverage (21 holes, in PBEsol); by 0.03 eV on average and 0.10 at most with a thicker slab (9 holes, in PBEsol); by 0.01 eV on average and 0.08 at most with a finer k-mesh (15 holes, in PBEsol); by 0.03 eV on average and 0.13 at most with a cutoff of 600 eV and exact projectors (9 holes, in r²SCAN). Between our thin slabs of one compound, the distance of the substrate's own lines from each other varies by up to about 0.4 eV (0.7 in SrTiO₃). No shift of a surface species from a free molecule was checked against measurements, and such a one also has the error of the face's vacuum level. The lines are for this coverage, and include the field of the species in the other cells. In three PBEsol tests outside metals, a quarter of the coverage moved a line by 0.14 to 0.37 eV, or 14 to 27% of the species' change to the vacuum level. A line also depends on its structure: bonds 0.02 Å shorter moved one molecule's Hf 4f by 0.22 eV.", "substrate": {"about": "Its own lines are of a hole on one atom near the clean slab's middle, which is only 4 Å under its outermost atoms, moved by their initial-state shifts to the mean of that element's atoms there.", "binding_energy_eV": {"Ga 2p3/2": {"r²SCAN": 1123.11, "HSE06": 1123.21, "PBEsol": 1122.89}, "O 1s": {"r²SCAN": 536.34, "HSE06": 536.29, "PBEsol": 536.42}}, "standard_deviation_of_those_atoms'_levels_in_r²SCAN_eV": {"Ga": 0.11, "O": 0.21}, "electronic_permittivity_in_the_slab's_middle_in_r²SCAN": 3.9, "change_of_the_vacuum_level_from_the_clean_face's_in_r²SCAN_eV": -1.08}, "lines": [{"line": "Si 2p3/2", "atom": "Si1", "which_is": "Si in C3H9Si, bonded to 3 C, and to O of the surface", "atoms_like_it_with_itself": 1, "bond_lengths_ang": {"C": [1.87, 1.87, 1.87], "surface O": [1.69]}, "height_over_the_clean_face's_outermost_heavy_atom_ang": 1.8, "binding_energy_eV": {"r²SCAN": 106.91, "HSE06": 106.96, "PBEsol": 106.82}, "shifts": [{"from": "free SiMe3(NMe2)'s Si bonded to N and 3 C", "eV": {"r²SCAN": 1.06, "HSE06": 1.08, "PBEsol": 0.96}, "initial-state_part_in_r²SCAN_eV": 2.02, "final-state_part_in_r²SCAN_eV": -0.96}], "in_r²SCAN": {"bader_charge_without_and_with_the_hole_e": [2.89, 2.18], "species'_gain_of_bader_electrons_with_the_hole": 0.26, "correction_for_the_hole's_images_already_included_eV": 2.5}}, {"line": "N 1s", "atom": "N2", "which_is": "N in C2H6N, bonded to 2 C, and to 2 Ga of the surface", "atoms_like_it_with_itself": 1, "bond_lengths_ang": {"C": [1.49, 1.49], "surface Ga": [2.01, 2.03]}, "height_over_the_clean_face's_outermost_heavy_atom_ang": 1.3, "binding_energy_eV": {"r²SCAN": 404.9, "HSE06": 404.97, "PBEsol": 405.07}, "shifts": [{"from": "free SiMe3(NMe2)'s N bonded to 2 C and Si", "eV": {"r²SCAN": 1.17, "HSE06": 1.21, "PBEsol": 1.18}, "initial-state_part_in_r²SCAN_eV": 2.95, "final-state_part_in_r²SCAN_eV": -1.78}], "in_r²SCAN": {"bader_charge_without_and_with_the_hole_e": [-1.25, -1.2], "species'_gain_of_bader_electrons_with_the_hole": 0.39, "correction_for_the_hole's_images_already_included_eV": 2.4}}, {"line": "C 1s", "atom": "C3", "which_is": "C in C3H9Si, bonded to 3 H and Si", "atoms_like_it_with_itself": 3, "bond_lengths_ang": {"H": [1.09, 1.09, 1.1], "Si": [1.87]}, "height_over_the_clean_face's_outermost_heavy_atom_ang": 2.0, "binding_energy_eV": {"r²SCAN": 289.92, "HSE06": 289.97, "PBEsol": 289.92}, "shifts": [{"from": "free SiMe3(NMe2)'s C bonded to 3 H and Si", "eV": {"r²SCAN": 0.25, "HSE06": 0.28, "PBEsol": 0.18}, "initial-state_part_in_r²SCAN_eV": 1.45, "final-state_part_in_r²SCAN_eV": -1.2}], "in_r²SCAN": {"bader_charge_without_and_with_the_hole_e": [-0.79, -1.43], "species'_gain_of_bader_electrons_with_the_hole": 0.12, "range_of_the_like_atoms'_initial-state_shifts_from_this_one_eV": [0.0, 0.15], "correction_for_the_hole's_images_already_included_eV": 2.5}}, {"line": "C 1s", "atom": "C4", "which_is": "C in C2H6N, bonded to 3 H and N", "atoms_like_it_with_itself": 2, "bond_lengths_ang": {"H": [1.09, 1.09, 1.1], "N": [1.49]}, "height_over_the_clean_face's_outermost_heavy_atom_ang": 2.1, "binding_energy_eV": {"r²SCAN": 291.08, "HSE06": 291.12, "PBEsol": 291.05}, "shifts": [{"from": "free SiMe3(NMe2)'s C bonded to 3 H and N", "eV": {"r²SCAN": -0.08, "HSE06": -0.06, "PBEsol": -0.09}, "initial-state_part_in_r²SCAN_eV": 1.14, "final-state_part_in_r²SCAN_eV": -1.22}], "in_r²SCAN": {"bader_charge_without_and_with_the_hole_e": [0.37, -0.8], "species'_gain_of_bader_electrons_with_the_hole": 0.21, "range_of_the_like_atoms'_initial-state_shifts_from_this_one_eV": [0.0, 0.13], "correction_for_the_hole's_images_already_included_eV": 2.5}}, {"line": "Ga 2p3/2", "atom": "Ga5", "which_is": "surface Ga bonded to 3 O, and to N of the species", "atoms_like_it_with_itself": 1, "bond_lengths_ang": {"O": [1.78, 1.84, 1.88], "species N": [2.03]}, "height_over_the_clean_face's_outermost_heavy_atom_ang": -0.1, "binding_energy_eV": {"r²SCAN": 1122.85, "HSE06": 1122.92, "PBEsol": 1122.69}, "shifts": [{"from": "the substrate's own line", "eV": {"r²SCAN": -0.26, "HSE06": -0.29, "PBEsol": -0.2}, "initial-state_part_in_r²SCAN_eV": -0.13, "final-state_part_in_r²SCAN_eV": -0.13}], "in_r²SCAN": {"bader_charge_without_and_with_the_hole_e": [1.83, 2.19], "correction_for_the_hole's_images_already_included_eV": 2.25}}, {"line": "Ga 2p3/2", "atom": "Ga6", "which_is": "surface Ga bonded to 3 O, and to N of the species", "atoms_like_it_with_itself": 1, "bond_lengths_ang": {"O": [1.82, 1.85, 1.93], "species N": [2.01]}, "height_over_the_clean_face's_outermost_heavy_atom_ang": 0.1, "binding_energy_eV": {"r²SCAN": 1123.68, "HSE06": 1123.8, "PBEsol": 1123.47}, "shifts": [{"from": "the substrate's own line", "eV": {"r²SCAN": 0.58, "HSE06": 0.59, "PBEsol": 0.57}, "initial-state_part_in_r²SCAN_eV": 0.71, "final-state_part_in_r²SCAN_eV": -0.13}], "in_r²SCAN": {"bader_charge_without_and_with_the_hole_e": [1.84, 2.17], "correction_for_the_hole's_images_already_included_eV": 2.29}}, {"line": "O 1s", "atom": "O7", "which_is": "surface O bonded to 2 Ga, and to Si of the species", "atoms_like_it_with_itself": 1, "bond_lengths_ang": {"Ga": [1.93, 2.11], "species Si": [1.69]}, "height_over_the_clean_face's_outermost_heavy_atom_ang": 0.2, "binding_energy_eV": {"r²SCAN": 537.4, "HSE06": 537.37, "PBEsol": 537.39}, "shifts": [{"from": "the substrate's own line", "eV": {"r²SCAN": 1.06, "HSE06": 1.08, "PBEsol": 0.97}, "initial-state_part_in_r²SCAN_eV": 0.92, "final-state_part_in_r²SCAN_eV": 0.14}], "in_r²SCAN": {"bader_charge_without_and_with_the_hole_e": [-1.46, -0.88], "correction_for_the_hole's_images_already_included_eV": 2.33}}], "agreement_of_the_functionals": {"shifts_whose_sign_they_agree_on": 6, "shifts_whose_sign_they_disagree_on": 0, "other_shifts_within_0.1_eV_of_zero_in_one_or_more": 1, "their_mean_span": "0.07 eV, or 12% of the shifts' mean size"}, "clean_face's_top_atoms'_binding_energies_in_r²SCAN_eV": ["O bonded to 2 Ga, 0.0 Å deep: 535.48", "Ga bonded to 3 O, 0.4 Å deep: 1123.61", "O bonded to 3 Ga, 0.0 Å deep: 536.66", "Ga bonded to 4 O, 0.4 Å deep: 1123.31", "Ga bonded to 6 O, 1.5 Å deep: 1123.10", "O bonded to 4 Ga, 1.7 Å deep: 536.50", "Ga bonded to 4 O, 1.5 Å deep: 1122.93", "O bonded to 3 Ga, 1.7 Å deep: 536.18"], "structure": {"about": "In Å, with z along the outward normal. The atoms with lines are numbered, and the rest of the species and the slab's nearest atoms follow.", "cell_ang": [[11.595, 0.0, 0.0], [-2.913, 11.854, 0.0], [0.0, 0.0, 22.0]], "atoms": ["Si1 0.00 0.00 0.00", "N2 3.52 2.15 -0.47", "C3 -0.91 -1.61 0.23", "C4 4.48 1.37 0.36", "Ga5 4.64 3.16 -1.82", "Ga6 2.34 1.09 -1.71", "O7 0.57 0.34 -1.56", "H -2.00 -1.52 0.21", "H -0.58 -2.42 -0.44", "H -0.67 -1.99 1.23", "C 1.51 -0.23 1.07", "H 1.18 -0.49 2.08", "H 2.12 0.67 1.17", "H 2.15 -1.04 0.72", "C -0.94 1.50 0.60", "H -0.29 2.39 0.56", "H -1.27 1.39 1.63", "H -1.83 1.70 -0.01", "C 2.83 3.12 0.42", "H 2.05 3.65 -0.12", "H 3.55 3.85 0.81", "H 2.40 2.60 1.28", "H 5.01 0.65 -0.26", "H 3.99 0.86 1.18", "H 5.20 2.08 0.78", "O 6.29 3.81 -1.65", "O 3.53 -0.27 -1.90", "O 3.32 4.43 -1.98", "O 2.06 2.05 -3.27", "O 4.73 2.06 -3.34", "O 6.22 0.01 -1.85", "Ga -0.71 0.26 -3.24", "O 0.66 4.06 -1.78", "O 12.10 -3.95 -1.78", "Ga 9.27 -2.02 -2.20", "O 9.39 -0.13 -1.87", "O 9.26 -3.75 -1.80", "O -1.01 2.16 -3.33", "O 10.75 -1.71 -3.34", "Ga -0.96 3.59 -2.18", "Ga 5.02 0.15 -3.29", "Ga 4.83 3.08 -4.90", "Ga 12.17 -2.92 -3.28", "Ga 7.39 3.93 -3.10", "Ga 7.79 0.65 -2.21", "Ga 2.04 1.08 -4.87", "Ga 1.84 4.01 -3.26", "O 0.41 0.25 -4.79", "O -2.53 4.35 -1.76"]}, "run_times": ["the ground state of a slab in VASP, in PBEsol and then r²SCAN and then HSE06, with its answer to a field (142 atoms): 2,654 s on 16 vCPUs (AMD EPYC).", "a core hole of a slab in VASP, in PBEsol and then r²SCAN and then HSE06, 7 runs (142 atoms): 1,431 to 3,808 s each on 16 vCPUs (AMD EPYC, Intel Xeon)."]}